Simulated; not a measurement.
{"formula": "AgSCN", "space_group": "C2/c", "property": "large polarons", "method": {"name": "r²SCAN, by Fröhlich's model and Feynman's solution of it, from the band masses, the Born charges and the vibrations at Γ", "program": "dft", "known_error": "In our tests on six simple semiconductors and halides, the electrons' coupling lay within 20% of the value that follows from measurements in five (listed by Devreese, arXiv:cond-mat/0004497) and was half of it in CuCl (whose measured phonon we took from memory), and holes, edges of d or f bands and compounds of Pb, Bi or Po weren't tested."}, "notes": ["Masses are in electron masses, at the polar phonons' energy from each band edge, and α is the Fröhlich coupling. The model leaves out short-range forces, which can trap a carrier whatever its α.", "Here k is in the reciprocal vectors of the cell that is given.", "The remaining notes are on the crystal's structure and ground state.", "r²SCAN puts Cu's and Ag's filled d levels too high, so such a compound's gap is typically 0.6 to 1.1 eV too narrow, and can close."], "caution": "Some of these results are doubtful; see the notes after them.", "structure": {"cell": {"a": 8.751, "b": 8.066, "c": 8.129, "beta": 94.13}, "sites": [["Ag", "8f", 0.0955, 0.1426, 0.0996], ["C", "8f", 0.1426, 0.3936, 0.6103], ["N", "8f", 0.0574, 0.2978, 0.5478], ["S", "8f", 0.239, 0.0314, 0.8024]], "relaxed_in": "r²SCAN", "starting_structure": "a measured one from the Crystallography Open Database"}, "values": {"electron_frohlich_coupling": null, "electron_polaron_binding_meV": null, "electron_polaron_mass_m_e": null, "hole_frohlich_coupling": null, "hole_polaron_binding_meV": null, "hole_polaron_mass_m_e": null, "mean_longitudinal_polar_phonon_meV": null}, "ground_state": {"method": "r²SCAN", "program": "dft", "energy_above_hull_meV_per_atom": 268, "magnetic_order": "none"}, "notes_on_the_results": {"notes": ["A polar vibration is so soft that the coupling depends on small errors in the forces. The lowest polar one lies at 32 cm⁻¹, and its kinetic energy is 91% Ag.", "ε∞ is 4.41 and ε₀ is 10.8, and 1/ε∞ − 1/ε₀, as a mean over directions, is 0.136. The longitudinal polar modes that screen most lie between 7 and 18 meV. Of all this, only ε∞ counts as a value.", "Electrons, at Γ: the conductivity mass is 0.86, and α uses ⟨√m⟩² = 1.2. Summed over the polar modes, α is 5.36, and with a mean phonon of 11 meV the length √(ħ/2mω) is 16.7 Å. The polaron is bound by 66.4 meV, and its mass is 13. With the band's anisotropy, the coupling is taken to add to the polaron's mass as α = 7.08 would in a round band. By direction and band, the masses run from about 0.41 to 8.6 or more, so one mass stands for them only roughly. The polaron's mass is unsure, since at so strong a coupling it rises steeply with any error in α, and the carrier may trap itself. None of these numbers for the electrons counts as a value, since they rest on that soft vibration.", "Holes, at a point near k = (0.9, 0, −0.05): the conductivity mass is 1.3, and α uses ⟨√m⟩² = 1.6. Summed over the polar modes, α is 6.07, and with a mean phonon of 11 meV the length √(ħ/2mω) is 14.5 Å. The polaron is bound by 77.0 meV, and its mass is 36. With the band's anisotropy, the coupling is taken to add to the polaron's mass as α = 7.79 would in a round band. By direction and band, the masses run from about 0.71 to 7.3 or more, so one mass stands for them only roughly. The polaron's binding and mass are unsure, since so strongly coupled a carrier may well trap itself and hop, which a large polaron's model doesn't describe. None of these numbers for the holes counts as a value, since they rest on that soft vibration."]}, "run_times": {"this_property": ["r²SCAN DFPT Γ-point phonons, permittivity and Born charges with their ground state (16 atoms, 60 k-points, 160-point k-mesh for the field's response in a reduced basis): 6.0 min on 16 vCPUs (AMD EPYC).", "r²SCAN single point with band energies, 2 runs (16 atoms, 32 k-points): 9 s (bands at 105 k-points) and 33 s (bands at 197 k-points) on 16 vCPUs.", "r²SCAN single point with band energies (16 atoms, 32 k-points, bands at 1 k-point): 6 s on 4 vCPUs (AMD EPYC).", "Together these used 1.8 vCPU-hours."]}}